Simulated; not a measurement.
{"formula": "K3GaSe3", "space_group": "P2_1/c", "property": "Bader charges", "method": {"name": "r²SCAN+rVV10, with Bader's analysis of the density", "program": "our DFT code", "known_error": "In our tests on over 100 crystals, our DFT code's and VASP's mean charges of an element differed by 0.01 e in the median, and by about 0.3 e at most, in perchlorates, where our DFT code's match a calculation with all the electrons."}, "notes": ["Sites are numbered by element in the order of the structure's list, and are given only where an element's atoms differ by 0.05 e or more.", "A Bader charge is not an oxidation state: in a salt it's usually smaller, and in an alloy it also counts how the atoms share the space.", "Our own script averages the atoms' charges, and gives any maximum of the density on a bond between two like atoms of a non-metal or metalloid to those atoms.", "The remaining notes are on the crystal's structure and ground state.", "The gap in r²SCAN+rVV10 is typically 20 to 30% too narrow, by our tests."], "structure": {"cell": {"a": 8.006, "b": 12.775, "c": 10.437, "beta": 127.3}, "sites": [["K", "4e", 0.1295, 0.1189, 0.4754], ["K", "4e", 0.1609, 0.0938, 0.8941], ["K", "4e", 0.368, 0.6874, 0.5812], ["Ga", "4e", 0.4348, 0.063, 0.3347], ["Se", "4e", 0.1479, 0.1828, 0.1867], ["Se", "4e", 0.34, 0.6099, 0.874], ["Se", "4e", 0.3699, 0.5535, 0.2675]], "relaxed_in": "r²SCAN+rVV10", "starting_structure": "a calculated one from the Materials Project"}, "values": {"mean_charges_e": {"K": 0.8, "Ga": 1.03, "Se": -1.15}, "charges_of_unlike_sites_e": {"Se1": -1.2, "Se2": -1.05, "Se3": -1.19}, "mean_basin_volumes_Å3": {"K": 22.7, "Ga": 14.3, "Se": 43.3}}, "ground_state": {"method": "r²SCAN+rVV10", "program": "our DFT code", "energy_above_hull_meV_per_atom": 0, "magnetic_order": "none"}, "run_times": {"this_property": ["Our DFT code, r²SCAN+rVV10 single point with Bader charges (28 atoms, 48 k-points): 33 s on 16 vCPUs (AMD EPYC)."]}}